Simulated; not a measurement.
{"formula": "SrLaY2Fe", "space_group": "P4/mmm", "property": "plasma frequency and Fermi velocity", "method": {"name": "r²SCAN", "program": "The DFT code and BoltzTraP2 26.3.1", "known_error": "In our tests on 28 metals, its plasma frequencies missed the measured ones by 13% in the median and were mostly too high, most of all in the magnets Fe and FeSn, at 1.7 and 2.6 times the measured."}, "notes": ["BoltzTraP2 interpolated the bands from 1014 irreducible k-points. The sums over the Fermi surface are at 300 K, without spin–orbit coupling. The plasma frequency is Drude's, unscreened. All electrons are taken to have one mean free path λ, which isn't calculated. Correlations that make electrons heavier are left out.", "These are the figures of the magnetic order that is given, and can change much with that order.", "The remaining notes are on the crystal's structure and ground state.", "r²SCAN puts the magnetic metals Cr, Fe and Co too low in energy beside many of their compounds, so one that has been made can seem unstable, most of all where that element is among its competing phases.", "r²SCAN can give a metal moments that are too large, or that the real one lacks, and can choose the wrong order."], "values": {"plasma_frequency_eV": 1.81, "rms_fermi_velocity_1e5_m_per_s": 2.4, "resistivity_times_mean_free_path_1e-16_ohm_m2": 38.8, "lowest_plasma_frequency_eV": 1.29, "highest_plasma_frequency_eV": 2.02, "resistivity_times_mean_free_path_along_best_axis_1e-16_ohm_m2": 31.8, "resistivity_times_mean_free_path_along_worst_axis_1e-16_ohm_m2": 69.2}, "structure": {"cell": {"a": 5.577, "c": 5.488}, "sites": [["Sr", "1a", 0, 0, 0], ["La", "1c", 0.5, 0.5, 0], ["Y", "2e", 0, 0.5, 0.5], ["Fe", "1d", 0.5, 0.5, 0.5]], "relaxed_in": "r²SCAN", "starting_structure": "a calculated one from the Alexandria database"}, "ground_state": {"method": "r²SCAN", "program": "dft", "energy_above_hull_meV_per_atom": 193, "magnetic_order": "antiferromagnetic"}, "notes_on_the_results": {"notes": ["The plasma frequency is 2.02 eV in the ab plane and 1.29 along c, with a root mean square of 1.81. On their own k-mesh, these sums have 0.74 states per eV and atom at the Fermi level.", "The resistivity times λ is 31.8 × 10⁻¹⁶ Ω m² in the ab plane and 69.2 along c, with a harmonic mean of 38.8."]}, "run_times": {"this_property": ["r²SCAN single point with band energies, 10 runs (10 atoms, 384 k-points, spin-polarised): from 14 s (bands at 32 k-points) to 1.8 min (bands at 507 k-points) on 16 vCPUs, summing to 9.0 min.", "BoltzTraP2, band interpolation and Boltzmann transport, 5 runs (10 atoms, 16 bands): from 3 s (32 irreducible k-points) to 11 s (1,014 irreducible k-points) on 4 vCPUs (Intel Xeon), summing to 26 s.", "Together these used 2.4 vCPU-hours."]}}